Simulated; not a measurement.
{"title": "Selective deposition: Hf(NMe₂)₄ [tetrakis(dimethylamido)hafnium] on a layer of the inhibitor imidazole on bare W(110)", "layer": {"each_molecule_binds_by": "imidazole → C₃H₃N₂* + ½ H₂", "molecules_in_the_full_cell": 9, "molecules_per_nm2": 6.1, "note": "The layer is taken as given here, whether or not it would form and last at a process's temperature."}, "notation": "A star marks what is bound to the surface, and an inhibitor's group is written as its formula in square brackets.", "series": [{"series": "Selective deposition: Hf(NMe₂)₄ [tetrakis(dimethylamido)hafnium] on a layer of imidazole on each surface", "what_changes": "the surface"}, {"series": "Selective deposition: each precursor on a layer of imidazole on bare W(110)", "what_changes": "the precursor"}, {"series": "Selective deposition: Hf(NMe₂)₄ [tetrakis(dimethylamido)hafnium] on a layer of each inhibitor on bare W(110)", "what_changes": "the inhibitor"}], "method": {"slab": "The slab was cut from the bulk crystal, with 4 atomic layers. The lowest 2 are held at the bulk's places. Its pattern was then repeated in a wider cell. Learned potentials proposed the layer's packing. For this record DFT relaxed all but the 42 held atoms of the slab's 156 (W₈₄C₂₇H₂₇N₁₈), in a periodic cell of 12.94 by 12.94 Å at 118° (1.48 nm²) that is 32.5 Å high. Those atoms and that height are the full layer's.", "dft": "Plane-wave PAW DFT, with a cutoff of 510 eV (around which the plane waves fade out), a 2×2 mesh of k-points shifted from Γ by 0.5 and 0.5 of a step, Gaussian smearing of 0.2 eV and a dipole correction. Each gas is one molecule in a box, at the same cutoff. Structures were converged on r²SCAN+rVV10's own forces, to 0.05 eV/Å, or at worst 0.1, unless a doubt says otherwise, by our optimiser, in which a learned potential only chooses the next point. Each energy is then a single point with a search for lower electronic states, magnetic ones included. The values in optB88-vdW and rev-vdW-DF2 are such single points on r²SCAN+rVV10's structures, and not those methods' own minima or saddles.", "search": "The structures were proposed by the potential PET-MAD (PET-MAD-S 1.6, learned from r²SCAN without spin), with D3(BJ) added. For binding, the whole precursor was dropped on the layer from up to 28 starts, and the lowest were briefly annealed with the layer. A reaction's own start counts as bound too, unless the potential's way in to it has a hump that would hinder it. A lower start behind such a hump is noted, or listed as a reaction if it binds by over 1.8 eV. Each search's energies count from the lowest, in DFT, of a few forms of the layer alone, among them any lower one that it had itself made. These reactions were searched, unless a note says otherwise: the sort that is fastest on the clean face and up to two others, at the roomiest places that the layer leaves, and the likeliest of a few sorts of attack on the inhibitor. For each, the precursor was lowered into the layer from up to 28 starts, held with its bonds half made, and annealed. The lowest structures were climbed to saddles, or scanned along those bonds. Where the top was low, the precursor was also drawn back out by stages, to look for a higher point on its way in. DFT then converged the best path's top and its products, but didn't follow the path between them. A saddle has a negative curvature in DFT along the reacting bonds, and may have soft unstable motions besides. Where none was reached, the top is a structure that springs held, without the springs' energy, which can lie above or below the true saddle. Where the way in has a top too, the values are for the one whose free energy at 500 K is estimated to be higher, and each rate takes whichever is higher by its own method and temperature. A second learned potential also annealed some of the best structures, and its structure is used where DFT found that clearly lower. A lower pose or path, or another reaction altogether, may exist.", "states": "All of these are r²SCAN+rVV10's, unless a key names another method. An atom's number is its place in the cell, and a bonded neighbour is any atom within about 1.3 times the sum of the covalent radii, which at a saddle can be a mere contact. Energies count from the surface before the step, with any arriving gas far away. Atoms' moments are Hirshfeld's. The dipole is the whole cell's, and is positive where its positive end is on top. The room above a site is the mean distance to the inhibitors' nearest heavy atom from points 1.5, 3 and 4.5 Å above it, each counted up to 6 Å. Positions are those of the precursor and the atoms that hold it, with the vacuum along +z.", "rates": "Rates are by transition-state theory, from each named method's energies on r²SCAN+rVV10's structures, with a value for each temperature. The spread is the range of the methods' logarithms. rev-vdW-DF2 and optB88-vdW are close kin, so their agreement shows little. Gases are ideal, with their translation, rigid rotation, symmetry number and spin. Estimated vibrations come from a rule of ours, which turns a gas's rigid motions into soft vibrations and is fitted to calculated ones, so their prefactors are only typical ones. On 919 calculated states, most of them outside that fit, it misses the free energy's thermal part by 12% on average (about 13-fold in a rate at 280 °C), and by far more with bulky ligands, so it's shifted to match a like calculated state where there is one. For a bulky precursor that is bonded or reacting on an insulator's layer, that shift instead comes from fits of ours to how tightly its structure is held, made on about 4,000 calculated states. With each face left out in turn, they miss those states' thermal part by 5% on average (about threefold in a rate at 250 °C). They're less sure in the most crowded states, and at a top that is no saddle. On a conductor's layer the same fits are used, and are less sure, since they were made on insulators. They're corrected there by half of their mean miss on the clean face, for that precursor or else for others. Every site is taken to cover 0.2 nm², to match the calculated one, to ignore its neighbours and to trap each molecule that strikes it while it's empty. Desorption follows from that by detailed balance. “At once” marks a constant over kT/h, about 10¹³ s⁻¹, where this theory fails and no spread is given. A reaction's rate is how fast an unreacted site is converted for good, if that were its only reaction. A product can fall back until its by-product leaves, or until a further step uses it up, which is assumed to take a second. Only the time that a site spends unreacted is counted, so a rate can exceed that step's. An H atom that splits off an arriving molecule on a metal is assumed not to return. The rate includes the wait for a molecule, so it can't exceed the collisions, and methods that all reach that limit may still differ on the barrier. Tunnelling, other conformers and a weakly bound molecule's free gliding are left out, so the spread isn't the whole error. These are single steps on an ideal face, and not rates of growth."}, "known_errors": ["This method's transition states missed our check against measurements: r²SCAN+rVV10 put 18 of 19, mostly of small molecules on silicon and metals, lower against the gas than experiments do, and was off by 0.38 eV on average (76% of their mean size, or 3.7 decades in a rate at 250 °C), and rev-vdW-DF2 by 0.30 eV (59%). A second check judged r²SCAN+rVV10's mean errors by pass marks that we fixed beforehand. Its measurements are mostly of small molecules, and its desorptions mostly of weakly bound ones, near 200 K. The 55 free-energy barriers to desorption from metals were 22% off, mostly too high, which passes, but is no better than guessing one value for all (rev-vdW-DF2 was 30% off, mostly too low, and misses). Without Au and Ag r²SCAN+rVV10's error is 32%, which would miss. The 31 on bare oxides and graphite were 18% off, which passes (rev-vdW-DF2 was 29% off, and misses). The 20 prefactors of desorption were 1.5 decades off, mostly too high, which only just passes, but is no better than guessing one value for all. The 16 free-energy barriers to a first reaction on metals were 26% off, mostly too low, which misses (rev-vdW-DF2 was 26% off, mostly too low, and misses). The 14 free-energy barriers to a layer's decomposition on metals were 51% off, mostly too high, which misses, and is no better than guessing one value for all (rev-vdW-DF2 was 50% off, and misses). The worst was four times too high, in a perfect layer that left its fragments no free site, and 3 more layers gave no value. The 10 chances that a precursor reacts at a collision were 4.2 decades off, too high in 8, which misses, and is no better than guessing one value for all (rev-vdW-DF2 was 4.0 decades off, too high in 8, and misses). About half of those references are our estimates from the dose that saturates a face, whereas the calculation is for its best site. The 12 chances that H₂ or CH₄ reacts at a collision with a metal were 1.6 decades off, too high in 12, which passes (rev-vdW-DF2 was 1.0 decades off, too high in 10, and passes). The 43 full layers' densities were 27% off, which misses. On metals the outcome was right for 42 of 43 molecules that react on heating, and 18 of 27 that leave whole, which misses. Another 5 of its slowest cases hadn't ended. No rate was checked for a precursor of Mo, Ru or Hf, on a native oxide, or for any precursor on a layer.", "The layer is one packing in a small periodic cell, on an ideal slab, and a missing molecule repeats in every cell. A real layer has a range of gaps, and boundaries and dirt, and can spread aside to make room. A co-reactant can also change it, as by hydrolysing a silane's remaining ligands. So these numbers don't say whether a real film grows. No barrier in a layer has been checked against a measurement.", "Forty cases on layers were searched again, from another seed and with twice the effort. In r²SCAN+rVV10, 76 bound states moved by 0.06 eV on average (5% of the binding), and three were lower by 0.2 to 0.9 eV. 126 reactions' tops moved by 0.15 eV (13% of their mean distance from the gas's level): 12 were lower by 0.2 to 1.3 eV, and 14 higher by 0.2 to 1.0. So the fastest rate at 250 °C moved over a hundredfold on 17 of 75 faces. Both searches share their potentials and their rules for sites, and can miss the same path.", "Outside the rates, energies are electronic ones, extrapolated to no smearing, with no zero-point, thermal or entropy terms and no spin–orbit coupling. They hold for this slab and coverage, and the slab's size wasn't varied for this case.", "These are calculated steps on ideal slabs, and no forecast of whether or where a film grows, even where the methods agree. A rule that we built on such steps called 22 of 50 published cases of selective deposition rightly (44%), where always saying “no selectivity” gets 25."], "on_the_full_layer": {"the_layer_alone": {"room_above_the_roomiest_site_Å": 1.8, "work_function_eV": 1.79, "dipole_e_Å": 2.66}, "binding": {"value": {"quantity": "adsorption energy of the whole precursor, which is negative where it binds", "eV": {"r²SCAN+rVV10": -0.75, "optB88-vdW": -0.86, "rev-vdW-DF2": -0.59}, "agreement": "The slab's 3 methods with dispersion agree on the sign, and span 0.27 eV, or 36% of r²SCAN+rVV10's value."}, "held_by": "no bond or hydrogen bond, going by distances", "shortest_distances_Å": {"its Hf to an inhibitor's H": 3.21}, "height_of_its_Hf_above_the_undisturbed_layer's_highest_heavy_atom_Å": 3.8, "bader_charge_of_the_bound_molecule_e": -0.01}, "reactions": [{"sort": "scission of one of its C–H bonds", "equation": "Hf(NMe₂)₄ → C₈H₂₃HfN₄* + H*, by C–H scission"}, {"sort": "scission of its Hf–NMe₂ bond", "equation": "Hf(NMe₂)₄ → Hf(NMe₂)₃* + NMe₂*"}, {"sort": "an attack at the inhibitor's own N–H", "equation": "[C₃H₂N₂]H* + Hf(NMe₂)₄ → [C₃H₂N₂]Hf(NMe₂)₃* + HNMe₂"}], "rates": {"celsius": [150, 250, 350], "gas_pressure_Pa": 10, "log10_collisions_with_a_site_per_second": [4.1, 4.1, 4.0], "the_whole_molecule": {"vibrations": "estimated", "entropy_of_adsorption_J_per_mol_K_at_250_C_and_1_bar": -215, "desorption": {"log10_prefactor_per_second_at_250_C": 19.1, "arrhenius_activation_energy_eV_at_250_C": {"r²SCAN+rVV10": 0.63, "optB88-vdW": 0.75}, "log10_rate_constant_per_second": {"r²SCAN+rVV10": [11.5, 13.0, "at once"], "rev-vdW-DF2": ["at once", "at once", "at once"], "optB88-vdW": [10.2, 11.9, 13.0]}}, "log10_share_of_sites_taken_if_it_did_not_react": {"r²SCAN+rVV10": [-7.4, -8.9, -9.9], "rev-vdW-DF2": [-9.3, -10.5, -11.2], "optB88-vdW": [-6.0, -7.8, -9.0], "spread": [3.3, 2.7, 2.2]}}, "reactions": [{"equation": "Hf(NMe₂)₄ → C₈H₂₃HfN₄* + H*, by C–H scission"}, {"equation": "Hf(NMe₂)₄ → Hf(NMe₂)₃* + NMe₂*"}, {"equation": "[C₃H₂N₂]H* + Hf(NMe₂)₄ → [C₃H₂N₂]Hf(NMe₂)₃* + HNMe₂, where the inhibitor's group is in square brackets", "vibrations": "estimated", "over_its_transition_state_from_the_bound_molecule": {"log10_prefactor_per_second_at_250_C": 8.2, "arrhenius_activation_energy_eV_at_250_C": {"r²SCAN+rVV10": 1.32, "rev-vdW-DF2": 1.44, "optB88-vdW": 1.37}, "log10_rate_constant_per_second": {"r²SCAN+rVV10": [-7.5, -4.5, -2.5], "rev-vdW-DF2": [-8.9, -5.7, -3.4], "optB88-vdW": [-8.0, -4.9, -2.8], "spread": [1.4, 1.2, 0.9]}}, "log10_reverse_rate_constant_per_second": {"r²SCAN+rVV10": [12.2, 12.4, 12.6], "rev-vdW-DF2": [12.8, 12.9, 12.9], "optB88-vdW": [12.8, 12.9, 13.0], "spread": [0.6, 0.5, 0.4]}, "log10_chance_that_a_colliding_molecule_reacts_before_it_leaves": {"r²SCAN+rVV10": [-19.0, -17.5, -16.4], "rev-vdW-DF2": [-22.4, -20.2, -18.7], "optB88-vdW": [-18.2, -16.8, -15.8], "spread": [4.2, 3.4, 2.9]}, "log10_rate_per_site_per_second_if_it_were_the_only_reaction": {"r²SCAN+rVV10": [-14.9, -13.4, -12.4], "rev-vdW-DF2": [-18.3, -16.1, -14.6], "optB88-vdW": [-14.1, -12.7, -11.8], "spread": [4.2, 3.4, 2.8]}}]}}, "on_the_layer_with_one_molecule_missing": {"the_layer_alone": {"room_above_the_roomiest_site_Å": 2.7, "work_function_eV": 1.88, "dipole_e_Å": 2.59}, "binding": {"doubts": ["Some of these results are doubtful; see the notes after them."], "value": {"quantity": "adsorption energy of the whole precursor, which is negative where it binds", "eV": {"r²SCAN+rVV10": -1.2, "optB88-vdW": -1.28, "rev-vdW-DF2": -1.02}, "agreement": "The slab's 3 methods with dispersion agree on the sign, and span 0.26 eV, or 22% of r²SCAN+rVV10's value."}, "held_by": "no bond or hydrogen bond, going by distances", "shortest_distances_Å": {"its H to an inhibitor's H": 2.12}, "height_of_its_Hf_above_the_undisturbed_layer's_highest_heavy_atom_Å": 3.2, "bader_charge_of_the_bound_molecule_e": -0.01, "notes_on_the_results": {"doubts": ["The search moved inhibitors by up to 1.6 Å across the face, and the energies include that. No barrier to those moves was calculated, so the layer may block more than this shows."]}}, "reactions": [{"sort": "scission of one of its C–H bonds", "equation": "Hf(NMe₂)₄ → C₈H₂₃HfN₄* + H*, by C–H scission", "outcome": "DFT converged a saddle, which in the learned potential leads from the whole precursor to the products.", "doubts": ["Some of these results are doubtful; see the notes after them."], "values": [{"quantity": "energy of the saddle, from the layer and the gas apart", "eV": {"r²SCAN+rVV10": 0.56, "optB88-vdW": 0.86, "rev-vdW-DF2": 0.96}, "agreement": "The slab's 3 methods with dispersion agree on the sign, and span 0.40 eV, or 71% of r²SCAN+rVV10's value."}, {"quantity": "barrier, from the bound precursor to the saddle", "eV": {"r²SCAN+rVV10": 1.77, "optB88-vdW": 2.14, "rev-vdW-DF2": 1.98}, "agreement": "The slab's 3 methods with dispersion span 0.37 eV, or 21% of r²SCAN+rVV10's value."}, {"quantity": "that top less the same reaction's on the clean face, each from its own reactants apart, in its own cell and at its own best site, which needn't be the same one", "eV": {"r²SCAN+rVV10": 4.18, "optB88-vdW": 3.79, "rev-vdW-DF2": 4.0}, "agreement": "The slab's 3 methods with dispersion agree on the sign, and span 0.39 eV, or 9% of r²SCAN+rVV10's value."}, {"quantity": "reaction energy with all the products on the surface, from the layer and the gas apart", "eV": {"r²SCAN+rVV10": -0.29, "optB88-vdW": -0.29, "rev-vdW-DF2": -0.12}, "agreement": "The slab's 3 methods with dispersion agree on the sign, and span 0.17 eV, or 59% of r²SCAN+rVV10's value."}], "states": [{"state": "the reaction's top", "energy_eV": 0.56, "lengths_Å": {"C150–H153": 1.61, "H153–W71": 2.07, "C150–W65": 2.58}, "height_of_its_Hf_above_the_undisturbed_layer's_highest_heavy_atom_Å": 1.5, "bonded_neighbours_Å": {"W65": "H153 1.84, C150 2.58, 10 W at 2.65 to 3.22", "W71": "H153 2.07, C104 2.13, 10 W at 2.65 to 3.18", "C150": "H155 1.07, H154 1.10, N151 1.43, W65 2.58", "H153": "W65 1.84, W71 2.07"}, "bader_charges_e": {"W65": 0.27, "W71": 0.42, "C150": 0.2, "H153": -0.2}, "work_function_eV": 2.03, "dipole_e_Å": 2.47}, {"state": "the products on the surface", "energy_eV": -0.29, "lengths_Å": {"C150–H153": 7.66, "H153–W71": 1.99, "C150–W65": 9.43}, "height_of_its_Hf_above_the_undisturbed_layer's_highest_heavy_atom_Å": 3.7, "bonded_neighbours_Å": {"W65": "H153 1.92, 10 W at 2.61 to 3.14", "W71": "H153 1.99, C104 2.11, 10 W at 2.71 to 3.16", "C150": "H154 1.10, H155 1.10, N151 1.43, Hf149 2.28", "H153": "W65 1.92, W71 1.99, W70 2.10"}, "bader_charges_e": {"W65": 0.14, "W71": 0.42, "C150": -0.01, "H153": -0.49}, "moments_muB": {"cell": -0.37, "W65": 0.0, "W71": 0.0, "C150": -0.11, "H153": 0.0}, "work_function_eV": 3.44, "dipole_e_Å": 1.31}], "notes_on_the_results": {"doubts": ["Its product has a HfC₈H₂₃N₄ with no bond to the face or the layer. Whether that would stay wasn't calculated.", "The search moved inhibitors by up to 1.6 Å across the face, and the energies include that. No barrier to those moves was calculated, so the layer may block more than this shows."]}}, {"sort": "scission of its Hf–NMe₂ bond", "equation": "Hf(NMe₂)₄ → Hf(NMe₂)₃* + NMe₂*", "outcome": "DFT converged a saddle, which in the learned potential leads from the whole precursor to the products.", "doubts": ["Some of these results are doubtful; see the notes after them."], "values": [{"quantity": "energy of the saddle, from the layer and the gas apart", "eV": {"r²SCAN+rVV10": 1.19, "optB88-vdW": 1.9, "rev-vdW-DF2": 1.87}, "agreement": "The slab's 3 methods with dispersion agree on the sign, and span 0.71 eV, or 60% of r²SCAN+rVV10's value."}, {"quantity": "barrier, from the bound precursor to the saddle", "eV": {"r²SCAN+rVV10": 2.39, "optB88-vdW": 3.18, "rev-vdW-DF2": 2.89}, "agreement": "The slab's 3 methods with dispersion span 0.79 eV, or 33% of r²SCAN+rVV10's value."}, {"quantity": "that top less the same reaction's on the clean face, each from its own reactants apart, in its own cell and at its own best site, which needn't be the same one", "eV": {"r²SCAN+rVV10": 4.77, "optB88-vdW": 4.86, "rev-vdW-DF2": 4.87}, "agreement": "The slab's 3 methods with dispersion agree on the sign, and span 0.10 eV, or 2% of r²SCAN+rVV10's value."}, {"quantity": "reaction energy with all the products on the surface, from the layer and the gas apart", "eV": {"r²SCAN+rVV10": 0.86, "optB88-vdW": 1.52, "rev-vdW-DF2": 1.51}, "agreement": "The slab's 3 methods with dispersion agree on the sign, and span 0.66 eV, or 77% of r²SCAN+rVV10's value."}], "states": [{"state": "the reaction's top", "energy_eV": 1.19, "lengths_Å": {"Hf149–N151": 2.82, "N151–W72": 2.15}, "height_of_its_Hf_above_the_undisturbed_layer's_highest_heavy_atom_Å": 0.0, "bonded_neighbours_Å": {"W72": "N151 2.15, 10 W at 2.67 to 3.28", "Hf149": "N160 2.05, N169 2.09, N178 2.09, N105 2.23, H153 2.29, C150 2.58", "N151": "C150 1.42, C152 1.43, W72 2.15"}, "bader_charges_e": {"W72": 0.38, "Hf149": 2.42, "N151": -1.23}, "work_function_eV": 2.01, "dipole_e_Å": 2.49}, {"state": "the products on the surface", "energy_eV": 0.86, "lengths_Å": {"Hf149–N151": 3.35, "N151–W72": 2.04}, "height_of_its_Hf_above_the_undisturbed_layer's_highest_heavy_atom_Å": 0.2, "bonded_neighbours_Å": {"W72": "N151 2.04, 10 W at 2.68 to 3.28", "Hf149": "N178 2.06, N160 2.06, N169 2.07, N105 2.28, H153 2.34, C150 2.83", "N151": "C152 1.41, C150 1.42, W72 2.04"}, "bader_charges_e": {"W72": 0.43, "Hf149": 2.4, "N151": -1.19}, "work_function_eV": 1.85, "dipole_e_Å": 2.62}], "notes_on_the_results": {"doubts": ["The search moved inhibitors by up to 2.7 Å across the face, and the energies include that. No barrier to those moves was calculated, so the layer may block more than this shows."]}}, {"sort": "an attack at the inhibitor's own N–H", "equation": "[C₃H₂N₂]H* + Hf(NMe₂)₄ → [C₃H₂N₂]Hf(NMe₂)₃* + HNMe₂"}], "rates": {"celsius": [150, 250, 350], "gas_pressure_Pa": 10, "log10_collisions_with_a_site_per_second": [4.1, 4.1, 4.0], "the_whole_molecule": {"vibrations": "estimated", "entropy_of_adsorption_J_per_mol_K_at_250_C_and_1_bar": -215, "desorption": {"log10_prefactor_per_second_at_250_C": 19.1, "arrhenius_activation_energy_eV_at_250_C": {"r²SCAN+rVV10": 1.09, "rev-vdW-DF2": 0.91, "optB88-vdW": 1.17}, "log10_rate_constant_per_second": {"r²SCAN+rVV10": [6.1, 8.6, 10.3], "rev-vdW-DF2": [8.3, 10.4, 11.8], "optB88-vdW": [5.2, 7.9, 9.6], "spread": [3.1, 2.5, 2.2]}}, "log10_share_of_sites_taken_if_it_did_not_react": {"r²SCAN+rVV10": [-2.0, -4.5, -6.2], "rev-vdW-DF2": [-4.2, -6.3, -7.7], "optB88-vdW": [-1.1, -3.8, -5.6], "spread": [3.1, 2.5, 2.1]}}, "reactions": [{"equation": "Hf(NMe₂)₄ → C₈H₂₃HfN₄* + H*, by C–H scission", "note": "By r²SCAN+rVV10 at 250 °C its H could return within a second, so its rate holds only if that H is carried off.", "vibrations": "estimated", "over_its_transition_state_from_the_bound_molecule": {"log10_prefactor_per_second_at_250_C": 10.0, "log10_rate_constant_per_second": {"r²SCAN+rVV10": [-8.8, -5.2, -2.7], "rev-vdW-DF2": [-11.3, -7.2, -4.4], "optB88-vdW": [-13.2, -8.8, -5.8], "spread": [4.4, 3.6, 3.1]}}, "log10_rate_per_site_per_second_if_it_were_the_only_reaction": {"r²SCAN+rVV10": [-10.7, -9.7, -8.9], "rev-vdW-DF2": [-15.4, -13.5, -12.2], "optB88-vdW": [-14.3, -12.6, -11.4], "spread": [4.7, 3.8, 3.3]}}, {"equation": "Hf(NMe₂)₄ → Hf(NMe₂)₃* + NMe₂*", "note": "By r²SCAN+rVV10 at 150 °C its product mostly falls back, so its rate rests on the assumed further step, and would be higher if that is quicker, as when its parts move apart on the metal or one of them desorbs.", "vibrations": "estimated", "over_its_transition_state_from_the_bound_molecule": {"log10_prefactor_per_second_at_250_C": 6.6, "log10_rate_constant_per_second": {"r²SCAN+rVV10": [-20.9, -15.6, -12.1], "rev-vdW-DF2": [-26.8, -20.4, -16.1], "optB88-vdW": [-30.2, -23.2, -18.4], "spread": [9.3, 7.6, 6.3]}}, "log10_rate_per_site_per_second_if_it_were_the_only_reaction": {"r²SCAN+rVV10": [-30.3, -28.5, -27.3], "rev-vdW-DF2": [-38.1, -34.8, -32.6], "optB88-vdW": [-38.3, -34.9, -32.6], "spread": [8.0, 6.4, 5.3]}}, {"equation": "[C₃H₂N₂]H* + Hf(NMe₂)₄ → [C₃H₂N₂]Hf(NMe₂)₃* + HNMe₂, where the inhibitor's group is in square brackets", "vibrations": "estimated", "over_its_transition_state_from_the_bound_molecule": {"log10_prefactor_per_second_at_250_C": 9.3, "arrhenius_activation_energy_eV_at_250_C": {"r²SCAN+rVV10": 1.29, "rev-vdW-DF2": 1.42, "optB88-vdW": 1.37}, "log10_rate_constant_per_second": {"r²SCAN+rVV10": [-6.0, -3.1, -1.1], "rev-vdW-DF2": [-7.6, -4.4, -2.2], "optB88-vdW": [-7.0, -3.9, -1.8], "spread": [1.6, 1.3, 1.1]}}, "log10_reverse_rate_constant_per_second": {"r²SCAN+rVV10": [8.4, 9.5, 10.3], "rev-vdW-DF2": [9.4, 10.3, 10.9], "optB88-vdW": [9.2, 10.1, 10.8], "spread": [1.0, 0.8, 0.6]}, "log10_chance_that_a_colliding_molecule_reacts_before_it_leaves": {"r²SCAN+rVV10": [-12.1, -11.7, -11.4], "rev-vdW-DF2": [-15.9, -14.7, -13.9], "optB88-vdW": [-12.2, -11.8, -11.4], "spread": [3.8, 3.0, 2.5]}, "log10_rate_per_site_per_second_if_it_were_the_only_reaction": {"r²SCAN+rVV10": [-8.0, -7.6, -7.3], "rev-vdW-DF2": [-11.7, -10.7, -9.9], "optB88-vdW": [-8.1, -7.7, -7.4], "spread": [3.7, 3.1, 2.6]}}]}}, "run_times": ["annealing of the layer with the learned potential PET-MAD and D3(BJ), 2 runs (148 to 156 atoms): 516 to 517 s each on 16 vCPUs (AMD EPYC, Intel Xeon).", "search for the precursor's poses on the layer with the learned potential PET-MAD and D3(BJ), 2 runs (185 to 193 atoms): 879 to 1,028 s each on 16 vCPUs (Intel Xeon).", "search for the precursor's reaction in the layer with the learned potential PET-MAD and D3(BJ), 6 runs (185 to 193 atoms): 2,806 to 6,483 s each on 16 vCPUs (AMD EPYC, Intel Xeon).", "r²SCAN+rVV10 relaxation of a molecule in the DFT code, with the learned potential PET-MAD choosing the steps (37 atoms): 169 s on 16 vCPUs (AMD EPYC).", "r²SCAN+rVV10 single point of a molecule in the DFT code, with a search for lower electronic states (37 atoms): 47 s on 16 vCPUs (AMD EPYC).", "r²SCAN+rVV10 relaxation, with the learned potential PET-MAD choosing the steps, 15 runs (148 to 193 atoms): 66 to 1,160 s each on 16 vCPUs (AMD EPYC, Intel Xeon).", "anneals by molecular dynamics, and relaxations with a learned potential, and not DFT, 8 runs (185 to 193 atoms): 137 to 207 s each on one shared H100.", "r²SCAN+rVV10 single point, with a search for lower electronic states, 16 runs (148 to 193 atoms): 1,241 to 5,746 s each on 16 vCPUs (AMD EPYC, Intel Xeon).", "r²SCAN+rVV10 held relaxation, with the learned potential PET-MAD choosing the steps, 2 runs (193 atoms): 820 to 1,510 s each on 16 vCPUs (Intel Xeon).", "r²SCAN+rVV10 search for a saddle in the DFT code, with the learned potential PET-MAD choosing the steps, 5 runs (185 to 193 atoms): 451 to 1,921 s each on 16 vCPUs (AMD EPYC, Intel Xeon).", "r²SCAN+rVV10 relaxation of a molecule in the DFT code, with the learned potential PET-MAD choosing the steps (10 atoms): 28 s on 8 vCPUs (AMD EPYC).", "r²SCAN+rVV10 single point of a molecule in the DFT code, with a search for lower electronic states (10 atoms): 24 s on 8 vCPUs (AMD EPYC).", "rev-vdW-DF2 single point, with a search for lower electronic states, 15 runs (148 to 193 atoms): 592 to 2,409 s each on 16 vCPUs (AMD EPYC, Intel Xeon).", "optB88-vdW single point, with a search for lower electronic states, 15 runs (148 to 193 atoms): 594 to 2,353 s each on 16 vCPUs (AMD EPYC, Intel Xeon).", "rev-vdW-DF2 single point of a molecule in the DFT code, with a search for lower electronic states (37 atoms): 23 s on 16 vCPUs (AMD EPYC).", "optB88-vdW single point of a molecule in the DFT code, with a search for lower electronic states (37 atoms): 24 s on 16 vCPUs (AMD EPYC).", "rev-vdW-DF2 single point of a molecule in the DFT code, with a search for lower electronic states (10 atoms): 25 s on 8 vCPUs (Intel Xeon).", "optB88-vdW single point of a molecule in the DFT code, with a search for lower electronic states (10 atoms): 25 s on 8 vCPUs (Intel Xeon).", "rev-vdW-DF2 single point, with a search for lower electronic states (185 atoms): 1,379 s on 32 vCPUs (Intel Xeon).", "optB88-vdW single point, with a search for lower electronic states (185 atoms): 515 s on 32 vCPUs (AMD EPYC)."]}